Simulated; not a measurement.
{"formula": "PuGeF7", "space_group": "P2_1", "property": "relaxed structure and formation energy", "method": {"name": "r²SCAN+U (U = 1 eV on Pu)", "program": "dft", "known_error": "On 18 oxides and halides of Np and Pu in our tests, each left out of the fit of its elements' energies, it missed measured formation enthalpies by 0.04 eV per atom on average, but, partly against estimated enthalpies, it put some halides 0.05 to 0.27 too low."}, "notes": ["The values with spin–orbit coupling rest on a further run, with no atom moved and the spins started along c. All the others leave it out.", "The hull is built from a list of measured and predicted phases of these elements, in the same method. Most of those were relaxed by a learned potential and then loosely by DFT, which in a few left the potential's cell as it was.", "The energies of the metals with a U, and of O₂, F₂ and Cl₂, each have a shift that is fitted to measured formation enthalpies.", "The density takes Pu's mass number as 244.", "A label such as F1 counts that element's sites, in the structure's order.", "The formation energy is relative to Pu's fitted energy, diamond Ge and F₂'s fitted energy.", "Our list of phases has no other structure of this formula, so none was compared.", "The moments on plutonium are the spins alone, without the orbital moment, which opposes the spin and is usually as large or larger. The real moments on plutonium, and their order, may be quite different, or they may vanish. With five 5f electrons plutonium's real moment is about 1 μB at most, and with six it is zero, so a larger spin here doesn't mean a larger real moment.", "Plutonium has no stable isotope, so this crystal is radioactive.", "The formation energy isn't corrected for spin–orbit coupling.", "In our tests on NpO₂ and PuO₂, the gap in r²SCAN+U was 0.9 to 1.4 eV too narrow (against the measured gaps in McCleskey et al., J. Appl. Phys. 113, 013515, 2013).", "r²SCAN+U can choose the wrong magnetic order, or give one to a crystal that really has none."], "caution": "Some of these results are doubtful; see the notes after them.", "structure": {"cell": {"a": 6.023, "b": 5.415, "c": 8.119, "beta": 100.64}, "sites": [["Pu", "2a", 0.1737, 0, 0.1844], ["Ge", "2a", 0.2987, 0.9864, 0.7158], ["F", "2a", 0.057, 0.1798, 0.7148], ["F", "2a", 0.0902, 0.3569, 0.0321], ["F", "2a", 0.1234, 0.7152, 0.7116], ["F", "2a", 0.2485, -0.0034, 0.4921], ["F", "2a", 0.3562, 0.9688, 0.9427], ["F", "2a", 0.4629, 0.289, 0.2906], ["F", "2a", 0.515, 0.7501, 0.2695]], "relaxed_in": "r²SCAN+U (U = 1 eV on Pu)", "before_relaxation": {"source": "a guess, made by putting other elements into another crystal's structure, and relaxing or resizing it with learned potentials", "space_group": "P2_1", "cell": {"a": 5.964, "b": 5.56, "c": 8.074, "beta": 102.04}, "sites": [["Pu", "2a", 0.1614, 0, 0.1892], ["Ge", "2a", 0.3086, 0.9882, 0.7202], ["F", "2a", 0.0805, 0.2036, 0.7103], ["F", "2a", 0.0887, 0.3534, 0.0363], ["F", "2a", 0.1049, 0.743, 0.6997], ["F", "2a", 0.2706, 0.001, 0.4938], ["F", "2a", 0.3537, 0.9723, 0.9478], ["F", "2a", 0.47, 0.2676, 0.2772], ["F", "2a", 0.48, 0.7255, 0.2596]]}}, "values": {"formation_energy_eV_per_atom": -3.353, "energy_above_hull_meV_per_atom": 0, "band_gap_eV": 1.85, "gap_is_direct": true, "least_direct_gap_eV": 1.85, "density_g_per_cm3": 5.74, "volume_Å3_per_atom": 14.46, "magnetic_order": "ferromagnetic", "kind_of_order_is_decided_in_this_method": false, "net_moment_μB_per_formula_unit": 5.0, "band_gap_with_spin_orbit_eV": 1.76, "dimensions_of_bonding": 3, "is_polar": true, "nearest_neighbours_Å": {"Ge–F": 1.79, "Pu–F": 2.28}, "neighbours": {"Pu": "8 F at 2.28 to 2.46 Å", "Ge": "6 F (2 at 1.79, 1 at 1.80 and 3 at 1.81 Å) [GeF₆ octahedron]", "F1, F3, F4, F5, F6 and F7": "1 Ge at 1.79 to 1.81 Å and 1 Pu at 2.38 to 2.46 Å", "F2": "2 Pu at 2.28 and 2.30 Å (139° apart)"}, "lowest_mixture_of_other_formulas": [{"formula": "GeF4", "space_group": "Cmce", "share_of_atoms": 0.556, "formation_energy_eV_per_atom": -2.549, "structure_is_from": "our own calculations"}, {"formula": "PuF3", "space_group": "P-3c1", "share_of_atoms": 0.444, "formation_energy_eV_per_atom": -4.229, "structure_is_by_analogy": true}], "energy_above_that_mixture_meV_per_atom": -57}, "notes_on_the_results": {"notes": ["DFT reaches this structure both by itself and after a learned potential has taken the relaxation's first steps. No distortion of lower symmetry was looked for, except any that an order of spins or orbitals brings, so the crystal may be unstable against one.", "Through its 8 F, Pu shares corners with 2 Pu and 6 Ge. Through its 6 F, Ge shares corners with 6 Pu.", "The GeF₄ in the mixture lies 4 meV per atom below a measured form, which is in space group I-43m (COD 1530188).", "The magnetic order is undecided, since the lowest states are too close to rank with confidence.", "Occupations of the f shells' natural orbitals, out of 1 for each spin, with U = 1 eV on Pu: Pu, majority 0.99 × 5, 0.04, 0.03 and minority 0.03 × 2, 0.02 × 3, 0.01 × 2. These 5f orbitals are found without spin–orbit coupling, which would mix them, so the real states are combinations of them.", "The electrons with a U may settle in several states, and this is the lowest that a search found in this cell.", "The band gap is direct, at the zone-boundary point k = (0, 0, 0.5). Both edges of the gap belong to the majority spin. The valence bands are as high at a point near k = (0.3, 0, −0.5), to within 0.01 eV. The conduction bands are as low at Γ, to within 0.01 eV. Here k is in the reciprocal axes of the conventional cell."]}, "run_times": {"relaxation_and_ground_state": ["The learned potential PET-OMat, first guess at the structure, which DFT may not use (18 atoms): 12 s on 4 vCPUs (Intel Xeon).", "r²SCAN+U single point, 10 runs (18 atoms, spin-polarised): from 58 s (18 k-points, light settings) to 5.8 min (36 k-points) on 4 vCPUs (Intel Xeon), summing to 29 min.", "r²SCAN+U single point, 12 runs (spin-polarised): from 37 s (36 atoms, 24 k-points, light settings) to 6.3 min (72 atoms, 12 k-points, light settings) on 16 vCPUs, summing to 28 min.", "r²SCAN+U search for the lowest filling of the orbitals, 3 runs (18 atoms, 12 k-points, spin-polarised, light settings): 85 s to 3.3 min each on 4 vCPUs (Intel Xeon), summing to 6.8 min.", "r²SCAN+U relaxation, 2 runs (18 atoms, spin-polarised): 3.8 min (24 k-points, 8 steps) and 5.9 min (36 k-points, 13 steps) on 16 vCPUs (Intel Xeon).", "r²SCAN+U single point with band energies, 3 runs (18 atoms, spin-polarised): from 46 s (24 k-points, bands at 17 k-points) to 3.2 min (144 k-points, bands at 97 k-points) on 16 vCPUs (Intel Xeon), summing to 6.7 min.", "r²SCAN+U+SOC single point with band energies (18 atoms, 24 k-points, bands at 17 k-points): 4.1 min on 16 vCPUs (Intel Xeon).", "Together these used 15 vCPU-hours."]}}